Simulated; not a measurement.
{"formula": "La3Au4Ge4", "space_group": "C2/m", "property": "relaxed structure and formation energy", "method": {"name": "r²SCAN", "program": "our DFT code", "known_error": "On alloys and other crystals with few anions or none in our tests, it missed measured formation enthalpies by 0.05 eV per atom and volumes by 1.5% on average. Its competing phases and elements may have used any of our builds. Put on one zero, their energies agreed within 0.13 meV per atom in nine of ten, but about one magnetic run in fifty ended in another state."}, "notes": ["A learned potential took the relaxation's first steps, and DFT finished it. No distortion of lower symmetry was looked for, except any that an order of spins or orbitals brings, so the crystal may be unstable against one.", "The values with spin–orbit coupling rest on a further run, with no atom moved. All the others leave it out. In our tests on six compounds, our DFT code and VASP differed by 0.01 eV per atom on average in the coupling's effect on the formation energy.", "The hull is built from a list of measured and predicted phases of these elements, in the same method. Most of those were relaxed by a learned potential and then loosely by DFT, which in a few left the potential's cell as it was.", "In our tests the cohesive energies of 22 transition metals missed by 0.4 eV per atom on average, and a compound carries its elements' errors in proportion.", "The states at the Fermi level are averaged over about 0.1 eV.", "A label such as La1 counts that element's sites, in the structure's order.", "The formation energy is relative to double hcp La, fcc Au and diamond Ge.", "Our list of phases has no other structure of this formula, so none was compared."], "values": {"formation_energy_eV_per_atom": -0.83, "energy_above_hull_meV_per_atom": 0, "cohesive_energy_eV_per_atom": 4.56, "band_gap_eV": 0.0, "states_at_fermi_level_per_eV_per_atom": 0.33, "unenhanced_sommerfeld_coefficient_mJ_per_K2_per_mol_of_atoms": 0.78, "density_g_per_cm3": 9.96, "volume_Å3_per_atom": 22.66, "magnetic_order": "none", "formation_energy_with_spin_orbit_eV_per_atom": -0.85, "band_gap_with_spin_orbit_eV": 0.0, "states_at_fermi_level_with_spin_orbit_per_eV_per_atom": 0.33, "dimensions_of_bonding": 3, "is_polar": false, "nearest_neighbours_Å": {"Ge–Ge": 2.51, "Au–Ge": 2.52, "La–Au": 3.26, "La–Ge": 3.29}, "neighbours": {"La1": "4 Au (2 at 3.26 and 2 at 3.29 Å) and 8 Ge (4 at 3.29 and 4 at 3.41 Å)", "La2": "6 Ge at 3.29 to 3.47 Å and 8 Au at 3.35 to 3.44 Å [1 more Ge at 4.06 Å]", "Au1": "3 Ge at 2.52 Å and 6 La at 3.26 to 3.44 Å", "Au2": "4 Ge at 2.65 Å, 4 Au (2 at 3.10 and 2 at 3.13 Å) and 4 La (1 at 3.35, 1 at 3.37 and 2 at 3.41 Å)", "Ge1": "5 Au (1 at 2.52 and 4 at 2.65 Å) and 4 La (2 at 3.29 and 2 at 3.30 Å)", "Ge2": "1 Ge at 2.51 Å, 2 Au at 2.52 Å and 6 La at 3.29 to 3.47 Å"}, "lowest_mixture_of_other_formulas": [{"formula": "LaAuGe", "space_group": "P6_3mc", "share_of_atoms": 0.545, "formation_energy_eV_per_atom": -0.977, "structure_is_from": "the Materials Project"}, {"formula": "LaAu2Ge2", "space_group": "I4/mmm", "share_of_atoms": 0.455, "formation_energy_eV_per_atom": -0.643, "structure_is_by_analogy": true}], "energy_above_that_mixture_meV_per_atom": -4}, "structure": {"cell": {"a": 26.134, "b": 4.43, "c": 4.367, "beta": 99.57}, "sites": [["La", "2a", 0, 0, 0], ["La", "4i", 0.3499, 0, 0.8514], ["Au", "4i", 0.0947, 0, 0.6009], ["Au", "4i", 0.2509, 0, 0.2484], ["Ge", "4i", 0.1924, 0, 0.6901], ["Ge", "4i", 0.4515, 0, 0.4728]], "relaxed_in": "r²SCAN", "before_relaxation": {"source": "a calculated one from the Alexandria database", "space_group": "C2/m", "cell": {"a": 26.417, "b": 4.464, "c": 4.357, "beta": 99.41}, "sites": [["La", "2a", 0, 0, 0], ["La", "4i", 0.3496, 0, 0.852], ["Au", "4i", 0.094, 0, 0.6042], ["Au", "4i", 0.251, 0, 0.2465], ["Ge", "4i", 0.1916, 0, 0.6873], ["Ge", "4i", 0.452, 0, 0.4948]]}}, "notes_on_the_results": {"notes": ["The relaxed crystal is itself among the listed phases, one from Alexandria.", "No lower state came from starting with parallel spins."]}, "run_times": {"relaxation_and_ground_state": ["The learned potential PET-MAD, first guess at the structure, which DFT may not use (11 atoms): 14 s on 4 vCPUs (AMD EPYC).", "Our DFT code, r²SCAN single point, 2 runs (11 atoms): 12 s (140 k-points, light settings) and 13 s (40 k-points, spin-polarised) on 4 vCPUs (AMD EPYC).", "Our DFT code, r²SCAN single point, 2 runs (11 atoms, 140 k-points, spin-polarised, light settings): 9 to 10 s each on 16 vCPUs (AMD EPYC).", "Our DFT code, r²SCAN relaxation, 3 runs (11 atoms): from 15 s (144 k-points, 6 steps) to 28 s (400 k-points, 6 steps) on 16 vCPUs (AMD EPYC), summing to 68 s.", "Our DFT code, r²SCAN single point with band energies (11 atoms, 200 k-points, bands at 256 k-points): 17 s on 16 vCPUs (AMD EPYC).", "Our DFT code, r²SCAN single point with density of states (11 atoms, 100 k-points, 800-point k-mesh for the density of states): 17 s on 16 vCPUs (AMD EPYC).", "Our DFT code, r²SCAN+SOC single point with density of states (11 atoms, 100 k-points, 800-point k-mesh for the density of states): 50 s on 16 vCPUs (AMD EPYC).", "Together these used 48 vCPU-minutes."]}}